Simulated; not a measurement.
{"formula": "La5MgZn6", "space_group": "Immm", "property": "orbital make-up of the electronic states", "method": {"name": "r²SCAN, with Löwdin's projections of the states", "program": "our DFT code", "known_error": "In our tests on 61 crystals, our DFT code and VASP agreed within 0.05 eV on a centre and 1 point on a share nine times in ten, but another choice of orbitals often changes a share by 10 to 60% of itself, and typically moves a centre by 0.1 eV, or by 0.3 for an early metal's d and 0.7 for a metal's p."}, "notes": ["Our DFT code projects the states on free atoms' orbitals, made orthogonal by Löwdin's method, and our own script averages over energy, so counts and shares are approximate.", "A shell's centre is the mean energy of the middle 80% of its filled states, over all its element's atoms, and its marks are the means around their 10% and 90% points. Its count includes its share of the bonds, so a formally empty shell has one too.", "In our tests against measurement (in arXiv:1505.05245 and arXiv:2007.11150), r²SCAN put the d states of Zn and Cd 1.6 to 3.2 eV too high.", "Energies are from the Fermi level, and states are counted down to −12 eV, or −17 for La 5d and Zn 3d. A shell may have gaps between its marks, so its centre is a mean and needn't be a level. Weight in a distant band can pull a mark far out, and the centre too.", "Densities of states are of both spins, and are converged to about 5%, except beside narrow peaks and in dips. Those at the Fermi level are averaged over about 0.1 eV, so beside a steep edge they take in its tail.", "The rest of the states lies in shells that aren't named, such as most elements' outer s, or in no orbital, as between the atoms. Most metals' empty p shells aren't projected on, so their neighbours' counts and shares take in part of that weight.", "The d shell of La is wide enough to take in part of the neighbours' states, so its weight in the filled states and at the Fermi level can be too high.", "The f shell of La is empty in the free atom, so its count is mixed in from other states, and its weight in the filled states and at the Fermi level depends much on the projection."], "caution": "The crystal's structure or ground state is in some doubt; see the notes after the results.", "values": {"filled_shells": {"La 5d": {"electrons_per_atom": 2.8, "centre_eV": -1.61, "lower_mark_eV": -4.5, "upper_mark_eV": -0.2}, "La 4f": {"electrons_per_atom": 0.2, "centre_eV": -0.93, "lower_mark_eV": -4.0, "upper_mark_eV": -0.1}, "Zn 3d": {"electrons_per_atom": 9.9, "centre_eV": -7.18, "lower_mark_eV": -7.3, "upper_mark_eV": -7.0}}, "states_at_the_fermi_level_per_eV_per_atom": 0.73, "mean_states_per_eV_per_atom_in_ranges_from_the_fermi_level": {"−1.5 to 0 eV": 0.75, "−0.3 to 0 eV": 0.88, "0 to 0.3 eV": 0.75, "0 to 1.5 eV": 0.79}, "shares_at_the_fermi_level_percent": {"La 5d": 70, "La 4f": 6, "Zn 3d": 1, "the rest": 23}, "states_at_the_fermi_level_per_eV_per_atom_of_its_element": {"La 5d": 1.22, "La 4f": 0.11, "Zn 3d": 0.014}}, "structure": {"cell": {"a": 5.11, "b": 7.463, "c": 15.712}, "sites": [["La", "2a", 0, 0, 0], ["La", "4i", 0, 0, 0.3333], ["La", "4j", 0.5, 0, 0.1724], ["Mg", "2d", 0.5, 0, 0.5], ["Zn", "4h", 0, 0.231, 0.5], ["Zn", "8l", 0, 0.2669, 0.1518]], "relaxed_in": "r²SCAN", "starting_structure": "a guess, made by putting other elements into a known structure and scaling its cell"}, "ground_state": {"method": "r²SCAN", "program": "our DFT code", "energy_above_hull_meV_per_atom": 45, "magnetic_order": "ferromagnetic", "kind_of_order_is_decided_in_this_method": false}, "notes_on_the_results": {"notes": ["Within 1.5 eV of the Fermi level the density of states, per eV and atom and averaged over about 0.1 eV, is highest (1.31) at the upper end of that range. Within 1.5 eV of the Fermi level it is lowest (0.50) at +0.90 eV.", "The remaining notes are on the crystal's structure and ground state.", "The magnetic order is undecided, since the lowest states are too close to rank with confidence. DFT often gives a metal weak moments that the real one lacks, so this one's may not be real."]}, "run_times": {"this_property": ["Our DFT code, r²SCAN single point with density of states (12 atoms, 7×7×7 k-mesh, 14×14×14 k-mesh for the density of states, spin-polarised): 3.0 min on 16 vCPUs (AMD EPYC)."]}}